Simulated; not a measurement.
{"material": "amorphous SiO₂/largely crystalline HfO₂ with an oxide layer of 50% La and 50% Zr", "family": "dipole layers between amorphous silica and largely crystalline hafnia", "design": {"dopant": "Zr", "codopant": "La", "share": 50}, "added_cations_1e14_per_cm2": {"La": 3.63, "Zr": 3.63}, "method": "Learned potentials made this structure. NEP89 quenched the two films, and PET-MAD relaxed them, and then, with every mass set to 25 u, melted the middle of the stack at 5000 K, held it at 3200 K for 4.5 ps, cooled it to 1400 K in 9 ps and then to 100 K, and relaxed it. r²SCAN at 500 eV (PAW, Γ point, dipole correction) then relaxed it for up to 12 steps, towards 0.12 eV/Å. Atoms tagged 0 stayed where the potentials put them, and those tagged 2 moved as one body. The undoped stacks' and crystalline oxides' values were calculated beforehand in the DFT code, with the same PAW files. A threshold shift is the vacuum step of a blank, which is the same stack with a layer of HfO₂, less this stack's.", "check_against_measurements": "This method missed its check: for six elements, differences between mean shifts were 0.32 V off, where 0.25 was allowed and predicting no change gives 0.44. That supports a large change's direction, and not its size. The other quantities are unchecked. No measured shift was compared for Zr.", "limits": "There is no silicon channel, gate metal or fixed charge, and the layer was put at the interface by hand. The potentials have no explicit long-range electrostatics. PET-MAD's energies favour large dipoles more than r²SCAN's do, so it probably exaggerates differences between layers. The slab's free faces can set its gap. The melt's height is fixed by an assumed volume for each oxide, which the added thickness mostly repeats.", "note": "This is one small glass. Its step scatters from glass to glass by 0.6 to 1.2 V, depending on the layer, so only the mean of many is a prediction. A state's shares are as the DFT code divides it among the atoms, and another division would give other shares.", "zero_of_the_shifts": "The blank only adds HfO₂ to HfO₂, which should shift nothing, yet its vacuum step lies 0.26 ± 0.05 V from that of the stack with no layer, for an unknown cause. So the zero of these shifts is unsure by about that much, and those from the blank were mostly more negative than the measured ones.", "threshold_shift_of_all_cells_V": {"mean": -0.437, "standard_error": 0.067, "cells": 128, "mean_from_the_stack_with_no_layer": -0.173}, "r2SCAN": {"vacuum_step_hafnia_less_silica_eV": -0.325, "slab_gap_eV": 3.632, "highest_filled_state_shares": {"Si": 0.0, "O": 0.95, "Hf": 0.05, "La": 0.0, "Zr": 0.0}, "lowest_empty_state_shares": {"Si": 0.01, "O": 0.34, "Hf": 0.06, "La": 0.09, "Zr": 0.51}, "threshold_shift_V": -1.541, "largest_force_left_eV_per_angstrom": 0.106, "dopants": {"La": {"effective_coordination_number": 5.58, "oxygen_bond_angstrom": 2.453, "share_of_its_oxygens_on_Si": 0.46, "share_of_its_oxygens_on_Hf": 0.62}, "Zr": {"effective_coordination_number": 5.37, "oxygen_bond_angstrom": 2.092, "share_of_its_oxygens_on_Si": 0.19, "share_of_its_oxygens_on_Hf": 0.69}}, "Si_O_Si_bridges": 40, "oxygens_on_one_Si": 16, "O_O_bonds": 0}, "structure_from_the_learned_potentials": {"cell_angstrom": [10.5, 10.5, 29.0], "elements": "Si O O O O Si O Si O O O O O O O O Si O O O O Si Si O Si Si Si Si O O O O O O O O O Si O O O Si Si O O O Si O Si Si Si Si O O Si O O O O O O O Si Si O O Si Si O Si O O O O O O O Hf O O O O O O Hf Hf Hf Hf Hf Hf Hf O O Hf Hf Hf Hf Hf Hf Hf Hf Hf Hf O O O O O Hf O O O Hf O O Hf O O O O O O O O O O O O O Hf O O Hf O O O O O Hf O O O O O La La O O Zr O La Zr O O La O Zr O O Zr O O O O O O", "tags": "0000011001100101111111111000100010000001101111100111010010010100111111102211121211121211122221211111122122122111212211122212221222112222111221121111111111111111111111", "positions_angstrom": [[9.438, 1.567, 7.213], [3.667, 6.087, 7.372], [10.252, 8.343, 5.592], [7.912, 2.169, 7.366], [0.241, 3.894, 8.494], [0.604, 6.98, 11.406], [2.773, 0.76, 12.28], [0.986, 3.529, 7.121], [6.335, 0.138, 7.127], [0.692, 5.539, 10.6], [6.573, 3.397, 11.145], [3.45, 8.221, 8.896], [4.907, 9.695, 5.236], [1.547, 2.189, 10.417], [9.073, 8.654, 8.092], [2.178, 3.389, 12.68], [1.294, 4.126, 13.879], [1.486, 9.066, 13.99], [8.992, 4.134, 10.485], [5.92, 9.045, 10.926], [1.485, 3.24, 15.233], [6.218, 7.426, 10.672], [1.019, 0.013, 14.549], [7.806, 7.715, 14.585], [10.094, 4.928, 9.574], [6.342, 1.71, 7.483], [2.511, 9.424, 8.306], [1.383, 8.343, 5.796], [10.468, 0.842, 13.497], [2.467, 2.821, 7.243], [5.47, 8.047, 7.176], [5.261, 2.635, 6.666], [5.815, 9.414, 13.45], [9.355, 0.16, 6.432], [1.267, 4.969, 6.447], [10.402, 2.577, 6.357], [9.43, 6.233, 8.832], [3.481, 10.419, 5.647], [10.253, 1.352, 8.607], [1.785, 10.273, 9.458], [5.439, 6.721, 9.408], [2.72, 5.62, 6.126], [3.398, 5.738, 17.76], [5.666, 6.711, 11.993], [5.888, 1.858, 9.078], [5.902, 0.938, 11.646], [2.648, 2.204, 11.63], [7.583, 8.795, 5.847], [6.082, 9.27, 6.312], [5.609, 2.192, 10.647], [6.529, 10.02, 12.123], [9.136, 7.694, 9.399], [2.229, 6.995, 5.362], [10.17, 0.429, 10.954], [9.071, 9.065, 6.503], [2.196, 9.582, 5.077], [8.669, 2.284, 12.37], [1.453, 8.596, 7.402], [3.56, 4.339, 5.459], [7.786, 7.522, 10.284], [3.37, 10.364, 7.288], [10.361, 8.062, 10.392], [4.518, 7.212, 8.185], [3.714, 2.834, 6.146], [8.137, 10.208, 12.35], [7.824, 4.788, 12.922], [9.353, 0.801, 12.273], [8.058, 3.709, 11.745], [7.3, 4.213, 18.238], [0.703, 0.943, 9.834], [4.09, 2.708, 10.992], [3.457, 1.497, 5.216], [0.322, 9.776, 21.896], [3.826, 2.002, 22.104], [10.191, 4.262, 13.884], [0.694, 0.16, 19.113], [7.898, 0.233, 15.343], [7.324, 0.53, 23.485], [5.74, 8.636, 20.128], [7.32, 9.776, 21.898], [5.963, 3.058, 20.119], [6.882, 8.847, 16.816], [2.646, 5.754, 19.211], [5.572, 6.936, 23.916], [6.88, 5.248, 20.007], [3.824, 0.528, 23.484], [8.982, 6.025, 14.11], [5.775, 8.076, 15.072], [0.239, 8.776, 19.421], [2.073, 8.367, 22.381], [9.073, 3.12, 22.4], [9.071, 4.494, 23.87], [2.074, 1.68, 23.92], [9.138, 5.665, 17.909], [5.573, 8.366, 22.38], [7.398, 8.762, 18.958], [0.383, 2.086, 18.958], [7.652, 2.3, 19.006], [1.813, 7.273, 15.236], [3.979, 7.754, 19.654], [3.051, 10.232, 16.916], [7.322, 5.786, 23.495], [3.822, 5.787, 23.495], [3.72, 9.892, 18.777], [9.072, 6.935, 23.916], [5.571, 9.741, 23.848], [5.225, 6.149, 20.142], [2.071, 4.494, 23.869], [5.574, 3.118, 22.401], [2.042, 8.574, 16.723], [6.936, 2.48, 16.217], [1.748, 3.155, 20.2], [0.322, 5.786, 23.494], [5.812, 6.018, 15.225], [3.821, 4.526, 21.916], [0.324, 0.53, 23.484], [2.188, 1.898, 17.82], [6.87, 0.453, 18.54], [9.256, 8.932, 17.846], [0.322, 4.528, 21.914], [5.572, 4.495, 23.869], [7.323, 4.528, 21.914], [2.043, 8.212, 20.255], [0.323, 2.005, 22.105], [9.076, 9.739, 23.849], [2.072, 6.936, 23.914], [4.504, 1.511, 17.045], [3.823, 7.25, 22.099], [0.322, 7.249, 22.097], [9.073, 8.365, 22.381], [8.954, 8.555, 20.279], [9.164, 2.494, 20.222], [2.075, 3.119, 22.401], [9.074, 1.678, 23.922], [7.322, 7.249, 22.098], [7.325, 2.004, 22.106], [0.16, 4.176, 18.239], [4.718, 9.704, 15.908], [0.772, 5.133, 19.878], [5.576, 1.679, 23.923], [2.074, 9.741, 23.849], [0.167, 6.795, 18.673], [7.494, 6.774, 18.555], [3.818, 9.775, 21.896], [9.234, 2.323, 15.444], [4.392, 5.347, 13.315], [3.843, 7.553, 14.35], [2.31, 0.765, 15.215], [6.276, 0.471, 16.54], [2.027, 5.568, 13.933], [3.901, 1.553, 19.565], [3.169, 2.967, 16.272], [10.437, 10.369, 15.752], [4.335, 4.364, 17.556], [3.406, 9.083, 12.415], [2.421, 5.693, 16.483], [6.209, 4.373, 16.331], [2.102, 7.441, 11.714], [8.362, 4.996, 15.994], [8.927, 8.981, 15.892], [4.65, 3.612, 15.04], [9.244, 1.969, 17.704], [9.064, 5.264, 19.926], [10.238, 7.155, 15.522], [10.114, 6.807, 12.687], [4.284, 7.104, 17.779]]}, "structure_after_r2SCAN": {"cell_angstrom": [10.5, 10.5, 29.0], "elements": "Si O O O O Si O Si O O O O O O O O Si O O O O Si Si O Si Si Si Si O O O O O O O O O Si O O O Si Si O O O Si O Si Si Si Si O O Si O O O O O O O Si Si O O Si Si O Si O O O O O O O Hf O O O O O O Hf Hf Hf Hf Hf Hf Hf O O Hf Hf Hf Hf Hf Hf Hf Hf Hf Hf O O O O O Hf O O O Hf O O Hf O O O O O O O O O O O O O Hf O O Hf O O O O O Hf O O O O O La La O O Zr O La Zr O O La O Zr O O Zr O O O O O O", "tags": "0000011001100101111111111000100010000001101111100111010010010100111111102211121211121211122221211111122122122111212211122212221222112222111221121111111111111111111111", "positions_angstrom": [[9.438, 1.567, 7.213], [3.667, 6.087, 7.372], [10.252, 8.343, 5.592], [7.912, 2.169, 7.366], [0.241, 3.894, 8.494], [0.717, 7.012, 11.331], [2.795, 0.751, 12.184], [0.986, 3.529, 7.121], [6.335, 0.138, 7.127], [0.744, 5.55, 10.56], [6.601, 3.382, 11.078], [3.45, 8.221, 8.896], [4.907, 9.695, 5.236], [1.534, 2.2, 10.389], [9.073, 8.654, 8.092], [2.336, 3.442, 12.544], [1.383, 4.174, 13.687], [1.551, 9.016, 13.865], [9.026, 4.129, 10.449], [5.959, 9.07, 10.843], [1.593, 3.283, 15.03], [6.275, 7.45, 10.618], [1.15, 0.026, 14.325], [7.921, 7.693, 14.462], [10.121, 4.941, 9.565], [6.342, 1.71, 7.483], [2.511, 9.424, 8.306], [1.383, 8.343, 5.796], [10.591, 0.861, 13.282], [2.467, 2.821, 7.243], [5.47, 8.047, 7.176], [5.261, 2.635, 6.666], [5.901, 9.357, 13.388], [9.355, 0.16, 6.432], [1.267, 4.969, 6.447], [10.402, 2.577, 6.357], [9.43, 6.233, 8.832], [3.481, 10.419, 5.647], [10.253, 1.352, 8.607], [1.815, 10.291, 9.446], [5.489, 6.726, 9.37], [2.72, 5.62, 6.126], [3.79, 5.765, 17.442], [5.739, 6.739, 11.937], [5.914, 1.803, 9.065], [5.948, 0.931, 11.644], [2.699, 2.198, 11.537], [7.583, 8.795, 5.847], [6.082, 9.27, 6.312], [5.649, 2.16, 10.619], [6.585, 9.998, 12.078], [9.186, 7.704, 9.391], [2.229, 6.995, 5.362], [10.148, 0.359, 10.844], [9.071, 9.065, 6.503], [2.196, 9.582, 5.077], [8.683, 2.25, 12.284], [1.453, 8.596, 7.402], [3.56, 4.339, 5.459], [7.854, 7.549, 10.3], [3.37, 10.364, 7.288], [10.456, 8.076, 10.312], [4.518, 7.212, 8.185], [3.714, 2.834, 6.146], [8.193, 10.165, 12.281], [7.849, 4.77, 12.844], [9.382, 0.778, 12.169], [8.086, 3.684, 11.682], [7.657, 4.42, 18.084], [0.718, 0.94, 9.806], [4.127, 2.662, 10.87], [3.457, 1.497, 5.216], [0.752, 9.826, 21.468], [4.256, 2.052, 21.676], [10.288, 4.255, 13.595], [1.297, 0.186, 18.492], [7.968, 0.341, 15.094], [7.755, 0.58, 23.057], [6.151, 8.655, 19.781], [7.751, 9.826, 21.47], [6.215, 2.8, 19.743], [7.054, 8.944, 16.621], [3.062, 5.909, 18.878], [6.003, 6.987, 23.488], [7.47, 5.68, 19.696], [4.254, 0.578, 23.056], [9.056, 6.024, 13.947], [5.8, 8.043, 15.079], [0.72, 8.787, 18.821], [2.503, 8.417, 21.953], [9.504, 3.17, 21.972], [9.502, 4.544, 23.442], [2.504, 1.73, 23.492], [9.574, 5.792, 17.44], [6.003, 8.417, 21.952], [7.847, 8.992, 18.736], [0.706, 2.138, 18.646], [7.921, 2.414, 18.612], [1.943, 7.268, 15.151], [4.371, 7.85, 19.217], [3.064, 10.378, 16.806], [7.752, 5.836, 23.067], [4.252, 5.837, 23.066], [4.158, 9.901, 18.42], [9.502, 6.986, 23.488], [6.002, 9.791, 23.42], [5.661, 6.22, 19.646], [2.501, 4.544, 23.441], [6.004, 3.169, 21.973], [2.111, 8.613, 16.662], [7.168, 2.48, 16.438], [2.151, 3.227, 19.807], [0.753, 5.836, 23.066], [5.956, 5.993, 15.054], [4.251, 4.577, 21.487], [0.754, 0.58, 23.056], [2.46, 2.068, 17.476], [7.202, 0.492, 18.283], [9.548, 9.106, 17.476], [0.752, 4.578, 21.486], [6.003, 4.545, 23.441], [7.754, 4.578, 21.486], [2.446, 8.296, 19.83], [0.753, 2.055, 21.677], [9.506, 9.789, 23.421], [2.502, 6.986, 23.486], [4.644, 1.536, 16.708], [4.253, 7.3, 21.671], [0.752, 7.3, 21.669], [9.503, 8.416, 21.953], [9.491, 8.642, 19.869], [9.508, 2.645, 19.826], [2.505, 3.169, 21.972], [9.504, 1.729, 23.494], [7.753, 7.3, 21.67], [7.755, 2.054, 21.678], [0.483, 4.219, 17.879], [4.764, 9.702, 15.751], [1.154, 5.21, 19.486], [6.006, 1.729, 23.495], [2.504, 9.791, 23.421], [0.654, 6.845, 18.175], [8.017, 6.987, 18.158], [4.248, 9.825, 21.468], [9.426, 2.352, 15.213], [4.5, 5.338, 13.209], [3.896, 7.532, 14.269], [2.446, 0.764, 14.967], [6.367, 0.462, 16.363], [2.074, 5.631, 13.759], [4.284, 1.654, 19.262], [3.378, 3.05, 15.971], [10.549, 10.423, 15.498], [4.652, 4.354, 17.32], [3.521, 9.08, 12.351], [2.765, 5.613, 16.202], [6.467, 4.39, 16.166], [2.229, 7.458, 11.571], [8.548, 4.883, 15.715], [8.978, 9.099, 15.598], [4.984, 3.565, 14.805], [9.627, 1.948, 17.4], [9.602, 5.532, 19.582], [10.347, 6.914, 15.519], [10.232, 6.9, 12.619], [4.664, 7.146, 17.285]]}, "run_times": ["melt and quench of 2 cells with the learned potential PET-MAD, 64 runs (166 atoms): 2,901 to 5,282 s each on 4 vCPUs (AMD EPYC, Intel Xeon).", "r²SCAN relaxation, 128 runs (166 atoms): 140 to 1,942 s each on 16 vCPUs (AMD EPYC, Intel Xeon).", "HSE06 single point, 4 runs (166 atoms): 425 to 568 s each on 16 vCPUs (AMD EPYC)."]}